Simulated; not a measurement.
{"formula": "Rb2Zn5Sb4", "space_group": "Cmcm", "property": "Bader charges", "method": {"name": "r²SCAN+rVV10, with Bader's analysis of the density", "program": "our DFT code", "known_error": "In our tests on over 100 crystals, our DFT code's and VASP's mean charges of an element differed by 0.01 e in the median, and by about 0.3 e at most, in perchlorates, where our DFT code's match a calculation with all the electrons."}, "notes": ["A Bader charge is not an oxidation state: in a salt it's usually smaller, and in an alloy it also counts how the atoms share the space.", "Our own script averages the atoms' charges, and gives any maximum of the density on a bond between two like atoms of a non-metal or metalloid to those atoms.", "Electrons between the atoms, as in an electride, count as an atom's unless the density has a maximum there.", "The values leave out spin–orbit coupling."], "caution": "The crystal's structure or ground state is in some doubt; see the notes after the results.", "structure": {"cell": {"a": 12.339, "b": 7.53, "c": 12.392}, "sites": [["Rb", "8e", 0.2247, 0, 0], ["Zn", "4c", 0, 0.0064, 0.25], ["Zn", "8f", 0, 0.3426, 0.6102], ["Zn", "8g", 0.1403, 0.3953, 0.25], ["Sb", "8f", 0, 0.2751, 0.0986], ["Sb", "8g", 0.1597, 0.761, 0.25]], "relaxed_in": "r²SCAN+rVV10", "starting_structure": "a measured one from the Crystallography Open Database"}, "values": {"mean_charges_e": {"Rb": 0.76, "Zn": 0.33, "Sb": -0.79}, "mean_basin_volumes_Å3": {"Rb": 26.9, "Zn": 17.6, "Sb": 36.6}}, "ground_state": {"method": "r²SCAN+rVV10", "program": "our DFT code", "energy_above_hull_meV_per_atom": 0, "magnetic_order": "none"}, "notes_on_the_results": {"notes": ["The remaining notes are on the crystal's structure and ground state.", "The ground state's bands, in r²SCAN+rVV10, touch or overlap only slightly, and that functional can close a real gap."]}, "run_times": {"this_property": ["Our DFT code, r²SCAN+rVV10 single point with Bader charges (22 atoms, 180 k-points): 38 s on 16 vCPUs (AMD EPYC)."]}}